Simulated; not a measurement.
{"formula": "TcHICl6", "space_group": "P1", "property": "band gap", "method": {"name": "HSE06, without phonons or spin–orbit coupling", "program": "dft", "known_error": "In our one test on a magnet of a 4d or 5d metal HSE06's gap was about 2 eV wider than the measured one, and in 44 magnetic insulators of 3d metals it missed by 0.7 eV on average."}, "notes": ["Whether the gap is direct is judged in the zone of the magnetic cell, which is twice as large as the crystal's primitive cell and folds its bands.", "Excitations within a partly filled d shell can absorb light far below this gap.", "Spin–orbit coupling, which is left out, may change this gap.", "The remaining notes are on the crystal's structure and ground state.", "r²SCAN+rVV10 can choose the wrong magnetic order, or give one to a crystal that really has none."], "structure": {"cell": {"a": 6.127, "b": 6.145, "c": 7.658, "alpha": 87.74, "beta": 84.48, "gamma": 59.97}, "sites": [["Tc", "1a", 0, 0, 0], ["H", "1a", 0.4982, 0.0185, 0.0273], ["I", "1a", 0.829, 0.3233, 0.5044], ["Cl", "1a", 0.0195, 0.7139, 0.8127], ["Cl", "1a", 0.2452, 0.7205, 0.1974], ["Cl", "1a", 0.336, 0.0162, 0.8433], ["Cl", "1a", 0.6249, 0.0199, 0.1694], ["Cl", "1a", 0.6918, 0.341, 0.8318], ["Cl", "1a", 0.9462, 0.3474, 0.1772]], "relaxed_in": "r²SCAN+rVV10", "starting_structure": "a calculated one from the Alexandria database"}, "values": {"band_gap_eV": 2.5, "gap_type": "indirect, but nearly direct", "least_direct_gap_eV": 2.53, "band_gap_with_spin_orbit_eV": null}, "ground_state": {"method": "r²SCAN+rVV10", "program": "dft", "energy_above_hull_meV_per_atom": 35, "band_gap_eV": 1.53, "band_gap_with_spin_orbit_eV": 1.44, "magnetic_order": "antiferromagnetic"}, "notes_on_the_results": {"notes": ["HSE06 with spin–orbit coupling isn't set up here for magnets. The change that the coupling makes in r²SCAN+rVV10 would leave a gap of 2.41 eV, but what it does to this partly filled shell there needn't hold in HSE06."]}, "run_times": {"this_property": ["HSE06 single point with band energies (18 atoms, 18 k-points, bands at 8 k-points, spin-polarised): 48 s on 16 vCPUs (AMD EPYC)."]}}